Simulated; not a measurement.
{"formula": "CsPbF3", "space_group": "R3c", "property": "band gap under pressure", "method": {"name": "r²SCAN, from cells of slightly less and more volume with the shape and atoms relaxed, at 0 K", "program": "dft", "known_error": "In our tests of r²SCAN on nine mostly stiff crystals without moments, the gap's dE/d ln V was on average 1.0 eV from the measured one and its dE/dP 7 meV per GPa, though a soft crystal's error per GPa can be many times that."}, "notes": ["The slopes leave out spin–orbit coupling, which can change them.", "The remaining notes are on the crystal's structure and ground state.", "Without spin–orbit coupling, the gap in r²SCAN of a halide of Tl or Pb is typically about 10% too narrow.", "With spin–orbit coupling a gap in r²SCAN is usually too narrow, so it needn't be nearer the real one than the gap without."], "caution": "Some of these results are doubtful; see the notes after them.", "values": {"gap_slope_with_pressure_meV_per_GPa": null, "gap_slope_with_log_volume_eV": null, "least_direct_gap_slope_with_log_volume_eV": -1.11, "hydrostatic_bulk_modulus_GPa": 32.2}, "structure": {"cell": {"a": 6.911, "c": 16.019}, "sites": [["Cs", "6a", 0, 0, 0], ["Pb", "6a", 0, 0, 0.2495], ["F", "18b", 0.04, 0.4622, 0.008]], "relaxed_in": "r²SCAN", "starting_structure": "a measured one from the Crystallography Open Database"}, "ground_state": {"method": "r²SCAN", "program": "dft", "energy_above_hull_meV_per_atom": 0, "band_gap_eV": 4.1, "band_gap_with_spin_orbit_eV": 3.08, "magnetic_order": "none"}, "notes_on_the_results": {"notes": ["With 2% less and more volume (steps of 0.02 in ln V), and the shape and atoms relaxed, the pressure changes by +0.68 and −0.61 GPa, which is a bulk modulus of 32.2 GPa. Each 1% of volume changes a by 0.23% and c by 0.54%.", "The r²SCAN gap changes by +16 meV when squeezed and by −5 meV when stretched. Those make no single slope, as the bottom of the conduction bands moves to another k-point when stretched. The squeezed side alone gives a dE/d ln V of −0.81 eV and the stretched side −0.26, and neither counts as a result.", "The least direct gap changes by +26 meV when squeezed and by −18 meV when stretched, so its dE/d ln V is −1.11 eV and its dE/dP is 34.7 meV per GPa."]}, "run_times": {"this_property": ["r²SCAN relaxation in a fixed cell, 7 runs (10 atoms, 6×6×6 k-mesh): from 7 s (1 step) to 16 s (5 steps) on 16 vCPUs (AMD EPYC), summing to 88 s.", "r²SCAN single point with band energies, 3 runs (10 atoms, 50 k-points, bands at 28 k-points): 12 to 13 s each on 4 vCPUs (AMD EPYC), summing to 38 s.", "Together these used 26 vCPU-minutes."]}}